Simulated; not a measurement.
{"material": "amorphous SiO₂/largely crystalline HfO₂ with an oxide layer of 75% P and 25% Al", "family": "dipole layers between amorphous silica and largely crystalline hafnia", "design": {"dopant": "P", "codopant": "Al", "share": 25}, "added_cations_1e14_per_cm2": {"Al": 1.81, "P": 5.44}, "method": "Learned potentials made this structure. NEP89 quenched the two films, and PET-MAD relaxed them, and then, with every mass set to 25 u, melted the middle of the stack at 5000 K, held it at 3200 K for 4.5 ps, cooled it to 1400 K in 9 ps and then to 100 K, and relaxed it. r²SCAN at 500 eV (PAW, Γ point, dipole correction) then relaxed it for up to 12 steps, towards 0.12 eV/Å. Atoms tagged 0 stayed where the potentials put them, and those tagged 2 moved as one body. The undoped stacks' and crystalline oxides' values were calculated beforehand in the DFT code, with the same PAW files. A threshold shift is the vacuum step of a blank, which is the same stack with a layer of HfO₂, less this stack's. In trials with P alone, no chain of bonds joined the silica to the hafnia in 3 of 16 cells. The shift of such a cell is that of two separate faces with the oxide between them, and not of a bonded gate stack.", "check_against_measurements": "This method missed its check: for six elements, differences between mean shifts were 0.32 V off, where 0.25 was allowed and predicting no change gives 0.44. That supports a large change's direction, and not its size. The other quantities are unchecked. Measured with Al alone, in other stacks: +40 mV for each 10¹⁴/cm² (Suarez-Segovia et al., IEEE Electron Device Letters), and +0.12 V for 0.56 nm of its oxide (Zheng et al., IEEE Transactions on Electron Devices, 2022). No measured shift was compared for P.", "limits": "There is no silicon channel, gate metal or fixed charge, and the layer was put at the interface by hand. The potentials have no explicit long-range electrostatics. PET-MAD's energies favour large dipoles more than r²SCAN's do, so it probably exaggerates differences between layers. The slab's free faces can set its gap. The melt's height is fixed by an assumed volume for each oxide, which the added thickness mostly repeats.", "note": "This is one small glass. Its step scatters from glass to glass by 0.6 to 1.2 V, depending on the layer, so only the mean of many is a prediction. A state's shares are as the DFT code divides it among the atoms, and another division would give other shares.", "zero_of_the_shifts": "The blank only adds HfO₂ to HfO₂, which should shift nothing, yet its vacuum step lies 0.26 ± 0.05 V from that of the stack with no layer, for an unknown cause. So the zero of these shifts is unsure by about that much, and those from the blank were mostly more negative than the measured ones.", "threshold_shift_of_all_cells_V": {"mean": -0.291, "standard_error": 0.093, "cells": 126, "mean_from_the_stack_with_no_layer": -0.027}, "r2SCAN": {"vacuum_step_hafnia_less_silica_eV": -1.118, "slab_gap_eV": 4.408, "highest_filled_state_shares": {"O": 0.95, "Si": 0.0, "Hf": 0.0, "Al": 0.0, "P": 0.04}, "lowest_empty_state_shares": {"O": 0.39, "Si": 0.0, "Hf": 0.61, "Al": 0.0, "P": 0.0}, "threshold_shift_V": 0.027, "largest_force_left_eV_per_angstrom": 0.52, "dopants": {"Al": {"effective_coordination_number": 3.83, "oxygen_bond_angstrom": 1.759, "share_of_its_oxygens_on_Si": 0.25, "share_of_its_oxygens_on_Hf": 0.25}, "P": {"effective_coordination_number": 3.91, "oxygen_bond_angstrom": 1.535, "share_of_its_oxygens_on_Si": 0.05, "share_of_its_oxygens_on_Hf": 0.64}}, "Si_O_Si_bridges": 47, "oxygens_on_one_Si": 2, "O_O_bonds": 0}, "structure_from_the_learned_potentials": {"cell_angstrom": [10.5, 10.5, 30.0], "elements": "O O O Si O O Si Si O O O O O O Si O O Si Si O O O Si O O Si Si Si Si O O O Si Si O O O O O O O O O Si O Si O O O O O O Si Si Si O Si O Si O Si O O Si O Si Si O O O O O O O Hf Hf O O O Hf O O O Hf O Hf Hf O O O O Hf O Hf O O Hf O Hf O Hf O O Hf O Hf O O O O O O Hf O O O O Hf Hf Hf O O O O O Hf O Hf O O O Hf Hf Hf O O Hf O Hf O O O O O O Al P O O O O O O P O O O O P P O O P O P O O O O Al", "tags": "01010100010011000111100111110000001010000111001100110011100000001111001121211112211112222111111121111222212212222111221122211112121121122122112111111111111111111111111111", "positions_angstrom": [[1.491, 1.993, 8.752], [2.142, 3.802, 10.413], [9.067, 2.102, 5.247], [4.755, 9.277, 11.545], [9.126, 8.83, 7.404], [2.838, 2.445, 12.607], [10.117, 4.784, 8.128], [3.852, 3.66, 6.416], [1.049, 8.034, 7.471], [4.928, 8.622, 10.074], [8.272, 7.332, 5.404], [5.706, 0.946, 7.974], [7.093, 2.154, 9.713], [0.342, 10.101, 9.113], [5.2, 6.271, 7.03], [8.322, 10.027, 5.209], [3.523, 3.583, 7.976], [0.483, 1.116, 9.676], [1.551, 2.914, 11.657], [0.382, 3.879, 12.207], [8.773, 8.732, 11.45], [2.605, 4.09, 5.503], [10.39, 8.672, 8.407], [1.094, 1.408, 11.179], [9.467, 6.152, 11.732], [8.296, 2.147, 10.8], [7.66, 9.889, 11.323], [9.718, 4.616, 11.295], [1.323, 4.971, 5.878], [8.034, 4.657, 5.6], [4.728, 7.453, 6.024], [4.507, 6.543, 8.478], [7.152, 0.854, 8.725], [3.943, 8.838, 6.32], [2.621, 7.424, 10.062], [4.949, 4.838, 6.326], [10.096, 4.68, 9.717], [9.481, 3.463, 7.424], [6.614, 1.457, 5.528], [8.233, 0.871, 7.506], [0.058, 4.29, 5.138], [7.386, 10.073, 9.696], [5.262, 2.258, 12.632], [3.871, 7.872, 9.122], [1.112, 4.947, 7.506], [1.286, 8.006, 5.858], [9.547, 1.814, 9.804], [3.982, 2.189, 10.073], [4.82, 10.1, 5.893], [6.773, 6.34, 7.291], [8.452, 3.61, 11.477], [10.136, 7.626, 9.605], [9.26, 3.594, 5.807], [5.319, 1.043, 6.383], [2.791, 2.901, 9.218], [3.598, 8.414, 12.291], [4.157, 1.764, 11.616], [9.29, 6.03, 7.489], [9.034, 8.709, 5.78], [0.013, 8.662, 5.13], [8.076, 6.075, 6.407], [2.578, 8.879, 5.47], [1.52, 6.485, 5.381], [8.101, 0.973, 5.883], [6.278, 9.441, 12.069], [2.411, 7.513, 11.673], [9.923, 7.643, 11.214], [0.872, 7.956, 11.915], [3.565, 8.89, 7.899], [4.25, 2.17, 5.987], [4.008, 0.189, 11.543], [8.131, 0.882, 11.809], [6.881, 5.358, 24.163], [2.996, 1.018, 20.28], [4.168, 5.595, 24.263], [1.034, 6.589, 19.287], [4.384, 6.852, 14.205], [3.373, 9.465, 22.111], [1.937, 3.586, 18.066], [4.285, 1.693, 24.303], [8.192, 0.244, 24.305], [6.155, 0.153, 20.678], [7.461, 3.93, 21.09], [9.895, 8.994, 20.72], [6.882, 4.839, 15.454], [6.95, 7.286, 23.477], [1.386, 3.551, 22.694], [5.247, 7.308, 24.696], [10.466, 3.476, 24.282], [8.794, 10.096, 19.612], [3.601, 9.198, 18.952], [10.406, 3.378, 17.984], [0.953, 10.16, 20.883], [1.971, 10.205, 19.017], [8.236, 1.293, 21.85], [3.393, 3.318, 15.834], [9.543, 9.066, 24.098], [4.456, 5.815, 16.72], [3.911, 5.661, 20.515], [6.65, 7.304, 17.375], [7.744, 1.155, 19.829], [8.009, 8.044, 24.87], [8.296, 6.168, 22.332], [9.159, 5.095, 23.857], [5.676, 1.942, 22.87], [3.206, 2.788, 19.507], [2.699, 2.102, 23.221], [4.879, 5.382, 22.448], [0.739, 8.54, 19.039], [2.314, 5.008, 23.7], [2.963, 10.485, 24.462], [8.468, 8.999, 22.388], [6.37, 3.864, 22.715], [9.395, 4.494, 16.594], [2.18, 6.652, 21.142], [5.537, 2.914, 17.133], [10.242, 6.755, 24.343], [4.158, 8.922, 23.932], [5.882, 6.489, 15.58], [4.676, 9.206, 20.571], [4.616, 3.643, 24.777], [5.476, 0.003, 24.423], [8.004, 3.282, 23.761], [7.044, 0.437, 17.922], [10.144, 7.035, 20.805], [8.746, 5.382, 20.584], [4.749, 3.909, 19.904], [9.37, 1.787, 23.64], [10.33, 4.816, 19.411], [0.191, 0.338, 24.25], [2.344, 3.912, 20.936], [7.436, 3.571, 16.836], [6.812, 0.102, 22.797], [2.691, 5.12, 16.838], [7.505, 6.943, 19.867], [2.862, 7.336, 24.158], [1.672, 0.206, 22.729], [2.878, 5.923, 18.793], [1.278, 6.813, 22.951], [5.783, 8.757, 22.53], [0.355, 1.842, 22.22], [10.404, 4.966, 22.226], [0.82, 8.782, 23.066], [4.948, 7.293, 20.411], [4.223, 4.507, 13.614], [9.796, 6.262, 16.551], [3.391, 5.768, 13.81], [2.675, 6.078, 12.448], [7.023, 7.761, 14.418], [9.044, 6.888, 18.031], [3.616, 1.514, 17.675], [4.665, 1.484, 15.213], [0.207, 2.072, 16.246], [7.551, 6.612, 18.37], [9.211, 7.506, 15.49], [0.44, 1.312, 18.536], [8.546, 2.64, 18.534], [7.494, 9.543, 15.938], [7.872, 0.357, 16.661], [0.289, 0.794, 17.042], [7.803, 1.68, 15.914], [1.403, 10.292, 16.917], [4.302, 2.22, 16.517], [2.282, 5.586, 14.845], [8.273, 8.552, 14.812], [8.97, 9.455, 13.904], [9.416, 0.016, 16.944], [7.366, 5.065, 18.355], [0.931, 6.181, 17.168], [4.212, 2.791, 13.976]]}, "structure_after_r2SCAN": {"cell_angstrom": [10.5, 10.5, 30.0], "elements": "O O O Si O O Si Si O O O O O O Si O O Si Si O O O Si O O Si Si Si Si O O O Si Si O O O O O O O O O Si O Si O O O O O O Si Si Si O Si O Si O Si O O Si O Si Si O O O O O O O Hf Hf O O O Hf O O O Hf O Hf Hf O O O O Hf O Hf O O Hf O Hf O Hf O O Hf O Hf O O O O O O Hf O O O O Hf Hf Hf O O O O O Hf O Hf O O O Hf Hf Hf O O Hf O Hf O O O O O O Al P O O O O O O P O O O O P P O O P O P O O O O Al", "tags": "01010100010011000111100111110000001010000111001100110011100000001111001121211112211112222111111121111222212212222111221122211112121121122122112111111111111111111111111111", "positions_angstrom": [[1.491, 1.993, 8.752], [2.124, 3.81, 10.407], [9.067, 2.102, 5.247], [4.798, 9.316, 11.55], [9.126, 8.83, 7.404], [2.826, 2.461, 12.591], [10.117, 4.784, 8.128], [3.852, 3.66, 6.416], [1.049, 8.034, 7.471], [4.914, 8.66, 10.077], [8.272, 7.332, 5.404], [5.706, 0.946, 7.974], [7.108, 2.196, 9.663], [0.343, 10.106, 9.107], [5.2, 6.271, 7.03], [8.322, 10.027, 5.209], [3.523, 3.583, 7.976], [0.482, 1.116, 9.676], [1.53, 2.915, 11.642], [0.368, 3.878, 12.198], [8.825, 8.821, 11.55], [2.605, 4.09, 5.503], [10.39, 8.672, 8.407], [1.111, 1.399, 11.174], [9.536, 6.207, 11.751], [8.292, 2.21, 10.77], [7.681, 9.946, 11.381], [9.73, 4.666, 11.293], [1.323, 4.971, 5.878], [8.034, 4.657, 5.6], [4.728, 7.453, 6.024], [4.507, 6.543, 8.478], [7.152, 0.854, 8.725], [3.943, 8.838, 6.32], [2.641, 7.428, 10.097], [4.949, 4.838, 6.326], [10.111, 4.716, 9.717], [9.481, 3.463, 7.424], [6.614, 1.457, 5.528], [8.233, 0.871, 7.506], [0.058, 4.29, 5.138], [7.404, 10.108, 9.736], [5.228, 2.49, 12.7], [3.874, 7.878, 9.129], [1.112, 4.947, 7.506], [1.286, 8.006, 5.858], [9.566, 1.847, 9.82], [3.999, 2.252, 10.097], [4.82, 10.1, 5.893], [6.773, 6.34, 7.291], [8.44, 3.682, 11.433], [10.088, 7.658, 9.615], [9.26, 3.594, 5.807], [5.319, 1.043, 6.383], [2.788, 2.912, 9.22], [3.574, 8.549, 12.295], [4.201, 1.871, 11.647], [9.29, 6.03, 7.489], [9.034, 8.709, 5.78], [0.013, 8.662, 5.13], [8.076, 6.075, 6.407], [2.578, 8.879, 5.47], [1.52, 6.485, 5.381], [8.101, 0.973, 5.883], [6.318, 9.391, 12.073], [2.392, 7.629, 11.697], [9.933, 7.714, 11.226], [0.87, 8.139, 11.862], [3.565, 8.89, 7.899], [4.25, 2.17, 5.987], [4.208, 0.298, 11.592], [8.08, 0.976, 11.8], [6.302, 5.915, 24.543], [2.32, 1.651, 20.654], [3.59, 6.152, 24.643], [0.562, 7.205, 19.741], [4.258, 6.961, 14.316], [2.825, 10.032, 22.477], [1.409, 4.379, 18.447], [3.706, 2.249, 24.682], [7.614, 0.8, 24.685], [5.618, 0.688, 21.02], [6.879, 4.518, 21.469], [9.222, 9.493, 21.072], [6.333, 5.672, 16.135], [6.371, 7.842, 23.856], [0.808, 4.108, 23.074], [4.668, 7.865, 25.076], [9.888, 4.032, 24.662], [8.312, 10.823, 19.993], [2.955, 9.73, 19.46], [9.965, 4.086, 18.337], [0.283, 10.672, 21.312], [1.346, 10.767, 19.508], [7.64, 1.879, 22.246], [3.192, 4.353, 16.568], [8.964, 9.622, 24.478], [3.708, 7.277, 16.983], [3.418, 6.229, 20.885], [6.183, 8.071, 17.887], [7.185, 1.794, 20.219], [7.43, 8.6, 25.249], [7.717, 6.725, 22.712], [8.58, 5.652, 24.236], [5.097, 2.498, 23.249], [2.584, 3.403, 19.836], [2.12, 2.658, 23.6], [4.3, 5.939, 22.828], [0.1, 9.104, 19.436], [1.736, 5.564, 24.08], [2.384, 11.041, 24.842], [7.889, 9.556, 22.767], [5.792, 4.42, 23.094], [8.937, 5.211, 16.967], [1.734, 7.238, 21.564], [5.265, 3.436, 17.523], [9.663, 7.312, 24.722], [3.579, 9.479, 24.312], [5.386, 7.333, 16.012], [4.174, 9.702, 20.966], [4.037, 4.199, 25.157], [4.898, 0.56, 24.802], [7.425, 3.839, 24.141], [6.648, 1.11, 18.211], [9.75, 7.574, 21.362], [8.219, 5.947, 20.976], [4.17, 4.471, 20.209], [8.791, 2.344, 24.019], [9.813, 5.525, 19.754], [-0.388, 0.894, 24.63], [1.778, 4.529, 21.319], [7.025, 4.311, 17.358], [6.234, 0.659, 23.176], [2.248, 6.032, 17.18], [7.32, 7.877, 20.292], [2.283, 7.892, 24.538], [1.093, 0.762, 23.109], [2.411, 6.622, 19.181], [0.7, 7.369, 23.331], [5.204, 9.313, 22.909], [-0.222, 2.398, 22.602], [9.742, 5.41, 22.559], [0.242, 9.338, 23.445], [4.564, 7.807, 20.773], [3.664, 4.619, 13.917], [9.323, 6.994, 16.858], [3.096, 6.025, 14.036], [2.521, 6.277, 12.588], [6.438, 8.577, 14.79], [8.611, 7.659, 18.309], [3.17, 2.262, 18.005], [4.096, 2.307, 15.558], [-0.133, 2.747, 16.603], [7.18, 7.44, 18.817], [8.681, 8.203, 15.758], [0.005, 2.026, 18.922], [8.082, 3.364, 18.987], [7.159, 10.388, 16.121], [7.519, 1.125, 16.985], [-0.087, 1.492, 17.432], [7.496, 2.481, 16.295], [0.981, 10.94, 17.364], [3.892, 3.045, 16.923], [1.958, 6.149, 15.03], [7.785, 9.264, 15.051], [8.467, 9.981, 13.979], [9.032, 0.73, 17.307], [6.982, 5.886, 18.962], [0.454, 6.923, 17.474], [4.092, 2.989, 13.942]]}, "run_times": ["melt and quench of 2 cells with the learned potential PET-MAD, 64 runs (170 atoms): 2,314 to 6,516 s each on 4 vCPUs (AMD EPYC, Intel Xeon).", "r²SCAN relaxation, 128 runs (170 atoms): 113 to 1,440 s each on 16 vCPUs (AMD EPYC, Intel Xeon).", "HSE06 single point, 3 runs (170 atoms): 576 to 967 s each on 16 vCPUs (AMD EPYC, Intel Xeon)."]}